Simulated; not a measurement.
{"material": "amorphous SiO₂/largely crystalline HfO₂ with an oxide layer of B, at 10.9×10¹⁴ cations/cm²", "family": "thinner and thicker dipole layers between amorphous silica and largely crystalline hafnia", "design": {"dopant": "B", "codopant": null, "share": 50, "cations": 12}, "added_cations_1e14_per_cm2": {"B": 10.88}, "method": "Learned potentials made this structure. NEP89 quenched the two films, and PET-MAD relaxed them, and then, with every mass set to 25 u, melted the middle of the stack at 5000 K, held it at 3200 K for 4.5 ps, cooled it to 1400 K in 9 ps and then to 100 K, and relaxed it. r²SCAN at 500 eV (PAW, Γ point, dipole correction) then relaxed it for up to 12 steps, towards 0.12 eV/Å. Atoms tagged 0 stayed where the potentials put them, and those tagged 2 moved as one body. The undoped stacks' and crystalline oxides' values were calculated beforehand in the DFT code, with the same PAW files. A threshold shift is the vacuum step of a blank, which is the same stack with a layer of HfO₂, less this stack's. The blank's layer has as many cations as this one. What HSE06 adds to the blank is taken from a blank with eight. No cell was tested for whether bonds still join the silica to the hafnia.", "check_against_measurements": "At this dose the method failed its check. With La, Al and Y, mean shifts from the blank were 0.37 V off, where predicting no shift gives 0.29, though the three came out in the measured order. From the stack with no layer, which wasn't the check's zero, they were 0.20 V off. The measured values were interpolated or scaled from other doses, and the other elements and quantities are unchecked at this one. No measured shift was compared for B.", "limits": "There is no silicon channel, gate metal or fixed charge, and the layer was put at the interface by hand. The potentials have no explicit long-range electrostatics. PET-MAD's energies favour large dipoles more than r²SCAN's do, so it probably exaggerates differences between layers. The slab's free faces can set its gap. The melt's height is fixed by an assumed volume for each oxide, which the added thickness mostly repeats.", "note": "This is one small glass. Its step scatters from glass to glass by 0.6 to 1.2 V, depending on the layer, so only the mean of many is a prediction. A state's shares are as the DFT code divides it among the atoms, and another division would give other shares.", "zero_of_the_shifts": "The blank only adds HfO₂ to HfO₂, which should shift nothing, yet its vacuum step lies 0.41 ± 0.05 V from that of the stack with no layer, for an unknown cause. So the zero of these shifts is unsure by about that much, and those from the blank were mostly more negative than the measured ones. This layer's mean shift is negative from the blank and positive from the stack with no layer, so the calculation doesn't show which way it moves a threshold.", "threshold_shift_of_all_cells_V": {"mean": -0.184, "standard_error": 0.105, "cells": 127, "mean_from_the_stack_with_no_layer": 0.22}, "r2SCAN": {"vacuum_step_hafnia_less_silica_eV": -1.572, "slab_gap_eV": 4.293, "highest_filled_state_shares": {"O": 0.94, "Si": 0.0, "Hf": 0.06, "B": 0.0}, "lowest_empty_state_shares": {"O": 0.39, "Si": 0.0, "Hf": 0.61, "B": 0.0}, "threshold_shift_V": -0.257, "largest_force_left_eV_per_angstrom": 0.099, "dopants": {"B": {"effective_coordination_number": 2.89, "oxygen_bond_angstrom": 1.356, "share_of_its_oxygens_on_Si": 0.44, "share_of_its_oxygens_on_Hf": 0.26}}, "Si_O_Si_bridges": 41, "oxygens_on_one_Si": 14, "O_O_bonds": 0}, "structure_from_the_learned_potentials": {"cell_angstrom": [10.5, 10.5, 30.0], "elements": "O Si O O O O Si O O O Si O O O Si O O Si O Si O Si O O O Si O Si Si O Si Si O O O O Si O O O O O Si O O O O O Si Si Si Si O O O O O O O O Si O O Si Si Si O O Si O Si O O Hf O Hf Hf Hf Hf O Hf O Hf Hf O O Hf O Hf O Hf O Hf O O Hf O O O Hf O Hf O O O O O O O O O O Hf O O O O O O O O O O O Hf Hf Hf O Hf O O Hf O O O O Hf O Hf O Hf O O O O B O B O O B B B O B O B O O O O B O O B B O O O B O O B O", "tags": "010100001001101001000101011101000010001111011110110101011011111010010011112211221221121212112222111112212221122121222111122212211112121112222121111111111111111111111111111111", "positions_angstrom": [[2.121, 7.28, 5.38], [6.167, 9.467, 9.869], [10.264, 1.556, 8.115], [2.252, 5.373, 13.958], [2.691, 8.242, 7.869], [8.355, 8.876, 6.934], [4.831, 10.38, 6.263], [0.05, 10.174, 6.154], [6.129, 3.26, 9.944], [6.27, 8.581, 8.502], [0.687, 0.964, 6.891], [2.063, 9.176, 11.176], [1.613, 2.751, 9.965], [10.127, 7.461, 5.751], [8.438, 8.438, 11.76], [0.096, 8.623, 8.167], [5.405, 4.219, 6.53], [5.257, 4.623, 10.093], [1.073, 3.748, 7.72], [0.381, 2.865, 8.874], [3.674, 9.359, 5.685], [9.331, 2.707, 11.324], [3.021, 3.514, 5.856], [7.539, 9.044, 10.589], [0.8, 4.905, 5.396], [3.184, 4.416, 14.882], [3.65, 5.35, 16.143], [4.291, 2.387, 13.259], [0.868, 6.426, 5.963], [4.373, 3.903, 13.91], [1.425, 3.586, 6.144], [3.498, 0.993, 8.486], [4.831, 1.484, 5.789], [4.603, 10.494, 7.856], [6.177, 0.613, 9.969], [6.742, 6.724, 6.772], [9.913, 8.779, 6.704], [4.023, 2.496, 8.088], [3.341, 0.675, 10.054], [1.326, 7.1, 9.974], [5.496, 2.063, 12.223], [1.598, 4.748, 11.739], [6.857, 8.356, 7.016], [3.745, 4.213, 10.437], [10.003, 8.432, 11.357], [9.664, 3.332, 9.858], [5.837, 5.526, 11.293], [1.055, 6.288, 7.582], [1.034, 7.936, 11.327], [3.414, 6.956, 16.394], [1.317, 7.613, 8.472], [6.69, 5.987, 12.574], [0.813, 2.128, 5.741], [4.13, 8.336, 13.341], [2.126, 0.716, 7.634], [3.705, 10.489, 12.623], [2.919, 2.515, 12.336], [6.137, 9.443, 6.02], [7.92, 1.976, 11.344], [7.894, 6.951, 12.072], [3.487, 9.928, 11.098], [7.452, 4.722, 13.242], [8.067, 7.848, 14.727], [5.452, 5.758, 7.143], [6.387, 1.953, 10.87], [3.242, 7.932, 6.352], [4.287, 6.706, 6.536], [4.76, 9.046, 10.594], [4.372, 2.923, 6.545], [5.309, 5.519, 8.75], [2.468, 3.515, 11.126], [3.608, 7.122, 17.98], [5.815, 1.56, 19.599], [8.254, 6.114, 18.545], [2.632, 3.361, 22.599], [4.382, 4.775, 23.085], [4.351, 5.588, 19.043], [9.678, 3.656, 20.46], [4.382, 10.022, 23.098], [6.136, 5.887, 22.805], [6.152, 8.219, 20.584], [9.631, 3.358, 22.603], [0.882, 4.773, 23.085], [2.604, 8.386, 20.509], [4.365, 7.038, 20.482], [2.632, 0.635, 22.802], [9.737, 8.397, 20.379], [4.381, 8.649, 24.57], [1.029, 0.567, 19.286], [7.878, 3.4, 24.558], [4.288, 0.337, 18.889], [2.995, 1.613, 19.681], [9.633, 2.107, 24.187], [2.631, 8.609, 22.615], [4.378, 3.403, 24.556], [0.883, 10.021, 23.098], [6.884, 8.878, 16.744], [7.886, 4.578, 20.998], [0.895, 1.759, 17.713], [1.118, 3.563, 17.141], [4.416, 9.696, 20.884], [7.884, 4.773, 23.088], [0.882, 6.207, 24.616], [7.674, 9.772, 20.933], [4.382, 0.964, 24.615], [6.129, 3.363, 22.601], [6.13, 8.61, 22.615], [0.914, 4.621, 21.021], [0.632, 2.197, 20.408], [0.883, 0.963, 24.617], [0.885, 3.402, 24.556], [9.484, 7.568, 18.61], [2.632, 7.354, 24.194], [4.363, 4.251, 20.816], [7.888, 6.207, 24.619], [9.632, 0.63, 22.807], [6.134, 0.636, 22.805], [2.544, 9.661, 18.904], [9.617, 4.588, 18.721], [2.645, 4.379, 18.726], [1.005, 9.824, 21.014], [9.633, 5.885, 22.801], [9.63, 8.607, 22.614], [4.382, 6.208, 24.614], [6.335, 3.362, 20.41], [7.881, 10.021, 23.1], [6.132, 2.111, 24.186], [6.312, 7.245, 18.454], [2.423, 3.359, 20.493], [6.039, 9.49, 18.859], [8.269, 6.311, 16.565], [2.633, 2.112, 24.184], [6.134, 4.657, 18.891], [2.631, 5.887, 22.8], [5.712, 6.637, 13.669], [9.661, 10.225, 19.252], [7.733, 0.523, 19.31], [7.882, 0.962, 24.62], [9.634, 7.353, 24.194], [0.882, 8.648, 24.57], [6.134, 7.356, 24.196], [7.898, 7.227, 20.527], [7.877, 8.647, 24.572], [7.65, 0.568, 17.346], [9.986, 3.554, 15.982], [10.072, 4.777, 15.465], [10.416, 1.533, 11.716], [7.506, 10.1, 16.434], [4.615, 7.597, 15.532], [9.498, 3.808, 12.483], [4.059, 0.607, 15.554], [4.825, 7.51, 14.184], [3.751, 9.612, 13.685], [9.521, 5.246, 14.318], [0.311, 0.802, 12.726], [2.326, 3.275, 15.636], [6.385, 8.491, 17.914], [10.098, 7.715, 15.801], [0.533, 5.58, 16.163], [8.242, 9.449, 13.006], [0.963, 7.36, 20.433], [0.694, 6.971, 15.997], [0.717, 0.085, 13.624], [4.434, 1.586, 14.671], [8.13, 9.151, 14.32], [8.782, 7.251, 15.729], [1.33, 6.968, 12.576], [4.239, 0.664, 16.919], [3.576, 9.953, 14.984], [8.798, 4.572, 13.356], [7.975, 10.213, 15.169], [8.19, 2.271, 20.067], [1.732, 5.668, 12.739], [1.94, 7.496, 16.009]]}, "structure_after_r2SCAN": {"cell_angstrom": [10.5, 10.5, 30.0], "elements": "O Si O O O O Si O O O Si O O O Si O O Si O Si O Si O O O Si O Si Si O Si Si O O O O Si O O O O O Si O O O O O Si Si Si Si O O O O O O O O Si O O Si Si Si O O Si O Si O O Hf O Hf Hf Hf Hf O Hf O Hf Hf O O Hf O Hf O Hf O Hf O O Hf O O O Hf O Hf O O O O O O O O O O Hf O O O O O O O O O O O Hf Hf Hf O Hf O O Hf O O O O Hf O Hf O Hf O O O O B O B O O B B B O B O B O O O O B O O B B O O O B O O B O", "tags": "010100001001101001000101011101000010001111011110110101011011111010010011112211221221121212112222111112212221122121222111122212211112121112222121111111111111111111111111111111", "positions_angstrom": [[2.121, 7.28, 5.38], [6.224, 9.543, 9.812], [10.264, 1.556, 8.115], [2.509, 5.494, 13.903], [2.691, 8.242, 7.869], [8.355, 8.876, 6.934], [4.831, 10.38, 6.263], [0.05, 10.174, 6.154], [6.214, 3.333, 9.944], [6.27, 8.581, 8.502], [0.687, 0.964, 6.891], [2.147, 9.152, 11.097], [1.61, 2.784, 9.989], [10.127, 7.461, 5.751], [8.491, 8.536, 11.632], [0.096, 8.623, 8.167], [5.405, 4.219, 6.53], [5.281, 4.652, 10.105], [1.073, 3.748, 7.72], [0.381, 2.865, 8.874], [3.674, 9.359, 5.685], [9.383, 2.583, 11.311], [3.021, 3.514, 5.856], [7.664, 9.198, 10.442], [0.8, 4.905, 5.396], [3.37, 4.501, 14.858], [3.916, 5.439, 16.092], [4.359, 2.427, 13.22], [0.868, 6.426, 5.963], [4.528, 3.925, 13.88], [1.425, 3.586, 6.144], [3.498, 0.993, 8.486], [4.831, 1.484, 5.789], [4.603, 10.494, 7.856], [6.192, 0.688, 9.866], [6.742, 6.724, 6.772], [9.913, 8.779, 6.704], [4.023, 2.496, 8.088], [3.362, 0.698, 10.056], [1.335, 7.08, 9.967], [5.509, 2.058, 12.145], [1.658, 4.787, 11.769], [6.857, 8.356, 7.016], [3.783, 4.19, 10.438], [10.068, 8.463, 11.312], [9.665, 3.302, 9.874], [5.81, 5.58, 11.311], [1.055, 6.288, 7.582], [1.091, 7.949, 11.307], [3.633, 7.035, 16.37], [1.317, 7.613, 8.472], [6.791, 6.038, 12.497], [0.813, 2.128, 5.741], [4.435, 8.376, 13.329], [2.126, 0.716, 7.634], [3.733, 10.462, 12.607], [2.952, 2.55, 12.358], [6.137, 9.443, 6.02], [7.942, 1.929, 11.335], [7.878, 7.075, 11.909], [3.547, 9.939, 11.074], [7.658, 4.762, 12.987], [8.326, 7.942, 14.562], [5.452, 5.758, 7.143], [6.427, 1.986, 10.816], [3.242, 7.932, 6.352], [4.287, 6.706, 6.536], [4.858, 9.106, 10.595], [4.372, 2.923, 6.545], [5.309, 5.519, 8.75], [2.491, 3.538, 11.137], [3.801, 7.185, 17.963], [6.098, 1.576, 19.489], [8.53, 6.114, 18.374], [2.925, 3.365, 22.431], [4.675, 4.779, 22.917], [4.614, 5.575, 18.892], [9.976, 3.656, 20.303], [4.674, 10.026, 22.93], [6.429, 5.891, 22.636], [6.434, 8.212, 20.424], [9.924, 3.361, 22.435], [1.174, 4.776, 22.917], [2.892, 8.377, 20.317], [4.678, 7.028, 20.356], [2.924, 0.639, 22.634], [10.024, 8.409, 20.212], [4.674, 8.652, 24.402], [1.299, 0.588, 19.115], [8.171, 3.404, 24.389], [4.569, 0.355, 18.792], [3.252, 1.63, 19.517], [9.926, 2.11, 24.019], [2.924, 8.613, 22.447], [4.671, 3.407, 24.388], [1.176, 10.025, 22.93], [7.269, 8.937, 16.632], [8.198, 4.604, 20.813], [1.02, 1.831, 17.606], [1.144, 3.658, 17.075], [4.699, 9.704, 20.716], [8.177, 4.777, 22.92], [1.174, 6.211, 24.448], [7.97, 9.776, 20.782], [4.675, 0.968, 24.447], [6.422, 3.367, 22.433], [6.422, 8.614, 22.447], [1.191, 4.63, 20.855], [0.914, 2.195, 20.29], [1.175, 0.967, 24.448], [1.178, 3.405, 24.387], [9.81, 7.513, 18.46], [2.925, 7.358, 24.026], [4.657, 4.263, 20.653], [8.18, 6.211, 24.45], [9.924, 0.634, 22.639], [6.427, 0.639, 22.636], [2.82, 9.692, 18.745], [9.967, 4.553, 18.504], [2.906, 4.414, 18.609], [1.286, 9.832, 20.84], [9.926, 5.889, 22.632], [9.923, 8.61, 22.445], [4.675, 6.212, 24.446], [6.631, 3.382, 20.25], [8.173, 10.024, 22.932], [6.425, 2.115, 24.017], [6.601, 7.271, 18.271], [2.704, 3.369, 20.335], [6.33, 9.507, 18.712], [8.52, 6.385, 16.405], [2.926, 2.115, 24.016], [6.42, 4.675, 18.734], [2.924, 5.891, 22.632], [5.934, 6.612, 13.736], [9.931, 10.213, 19.084], [8.023, 0.545, 19.175], [8.175, 0.966, 24.452], [9.926, 7.357, 24.026], [1.175, 8.652, 24.402], [6.427, 7.36, 24.028], [8.181, 7.235, 20.338], [8.17, 8.651, 24.403], [7.92, 0.667, 17.218], [10.125, 3.635, 15.777], [10.256, 4.855, 15.256], [10.419, 1.33, 11.578], [7.822, 10.19, 16.312], [4.856, 7.693, 15.551], [9.649, 3.58, 12.543], [4.229, 0.612, 15.492], [5.089, 7.55, 14.206], [3.917, 9.606, 13.66], [9.698, 5.319, 14.107], [0.329, 0.597, 12.579], [2.469, 3.418, 15.625], [6.699, 8.528, 17.763], [10.33, 7.817, 15.677], [0.711, 5.655, 15.964], [8.274, 9.558, 12.865], [1.25, 7.371, 20.289], [0.904, 7.041, 15.875], [0.736, -0.132, 13.468], [4.545, 1.596, 14.599], [8.333, 9.252, 14.179], [9.021, 7.35, 15.583], [1.418, 7.019, 12.572], [4.498, 0.683, 16.833], [3.718, 9.953, 14.958], [8.976, 4.543, 13.22], [8.265, 10.311, 15.042], [8.478, 2.295, 19.909], [1.87, 5.733, 12.73], [2.157, 7.546, 15.969]]}, "run_times": ["melt and quench of 2 cells with the learned potential PET-MAD, 64 runs (174 atoms): 2,327 to 4,877 s each on 4 vCPUs (AMD EPYC, Intel Xeon).", "r²SCAN relaxation, 128 runs (174 atoms): 106 to 581 s each on 16 vCPUs (AMD EPYC, Intel Xeon).", "HSE06 single point, 4 runs (174 atoms): 406 to 969 s each on 16 vCPUs (AMD EPYC, Intel Xeon)."]}